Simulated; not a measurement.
{"formula": "SrAgZnSn2", "space_group": "I-4m2", "property": "relaxed structure and formation energy", "method": {"name": "r²SCAN", "program": "dft", "known_error": "On alloys and other crystals with few anions or none in our tests, it missed measured formation enthalpies by 0.05 eV per atom and volumes by 1.5% on average. Its competing phases and elements may have used one too. Put on one zero, their energies agreed within 0.13 meV per atom in nine of ten, but about one magnetic run in fifty ended in another state."}, "notes": ["A learned potential took the relaxation's first steps, and DFT finished it. No distortion of lower symmetry was looked for, except any that an order of spins or orbitals brings, so the crystal may be unstable against one.", "The values with spin–orbit coupling rest on a further run, with no atom moved. All the others leave it out.", "The hull is built from a list of measured and predicted phases of these elements, in the same method. Most of those were relaxed by a learned potential and then loosely by DFT, which in a few left the potential's cell as it was.", "In our tests the cohesive energies of 22 transition metals missed by 0.4 eV per atom on average, and a compound carries its elements' errors in proportion.", "The states at the Fermi level are averaged over about 0.1 eV.", "The formation energy is relative to fcc Sr (ferromagnetic in r²SCAN, unlike the real metal; the moments lower that metal by about 8 meV per Sr atom), fcc Ag, hcp Zn and grey Sn.", "Our list of phases has no other structure of this formula, so none was compared.", "r²SCAN puts grey tin, the reference for Sn, about 0.1 eV per atom too far below white tin, the metal (against the real difference in Mehl et al., arXiv:2010.07168). So a metal's formation energy can be about 0.1 eV too high for each Sn atom, as our fit to measured intermetallics also finds, with a wide scatter. That changes its energy above the hull only where elemental Sn is a competing phase."], "structure": {"cell": {"a": 4.613, "c": 11.805}, "sites": [["Sr", "2a", 0, 0, 0], ["Ag", "2c", 0, 0.5, 0.25], ["Zn", "2d", 0, 0.5, 0.75], ["Sn", "4e", 0, 0, 0.3796]], "relaxed_in": "r²SCAN", "before_relaxation": {"source": "a calculated one from the Open Quantum Materials Database", "space_group": "I-4m2", "cell": {"a": 4.657, "c": 11.9}, "sites": [["Sr", "2a", 0, 0, 0], ["Ag", "2c", 0, 0.5, 0.25], ["Zn", "2d", 0, 0.5, 0.75], ["Sn", "4e", 0, 0, 0.3795]]}}, "values": {"formation_energy_eV_per_atom": -0.386, "energy_above_hull_meV_per_atom": 5, "cohesive_energy_eV_per_atom": 2.92, "band_gap_eV": 0.0, "states_at_fermi_level_per_eV_per_atom": 0.22, "unenhanced_sommerfeld_coefficient_mJ_per_K2_per_mol_of_atoms": 0.52, "density_g_per_cm3": 6.59, "volume_Å3_per_atom": 25.12, "magnetic_order": "none", "formation_energy_with_spin_orbit_eV_per_atom": -0.387, "band_gap_with_spin_orbit_eV": 0.0, "states_at_fermi_level_with_spin_orbit_per_eV_per_atom": 0.22, "dimensions_of_bonding": 3, "is_polar": false, "nearest_neighbours_Å": {"Ag–Sn": 2.77, "Zn–Sn": 2.77, "Sr–Sn": 3.56}, "neighbours": {"Sr": "8 Sn at 3.56 Å, 4 Ag at 3.75 Å and 4 Zn at 3.75 Å", "Ag": "4 Sn at 2.77 Å, 4 Zn at 3.26 Å and 4 Sr at 3.75 Å", "Zn": "4 Sn at 2.77 Å, 4 Ag at 3.26 Å and 4 Sr at 3.75 Å", "Sn": "2 Ag at 2.77 Å, 2 Zn at 2.77 Å, 1 Sn at 2.84 Å and 4 Sr at 3.56 Å"}, "lowest_mixture_of_other_formulas": [{"formula": "SrAg2Sn2", "space_group": "I4/mmm", "share_of_atoms": 0.5, "formation_energy_eV_per_atom": -0.381, "structure_is_from": "the Materials Project"}, {"formula": "SrZn2Sn2", "space_group": "P2_1/m", "share_of_atoms": 0.5, "formation_energy_eV_per_atom": -0.401, "structure_is_from": "the Materials Project"}], "energy_above_that_mixture_meV_per_atom": 5}, "notes_on_the_results": {"notes": ["No lower state came from starting with parallel spins."]}, "run_times": {"relaxation_and_ground_state": ["The learned potential PET-MAD, first guess at the structure, which DFT may not use (5 atoms): 13 s on 4 vCPUs (AMD EPYC).", "r²SCAN single point, 5 runs (5 atoms): from 7 s (243 k-points, light settings) to 17 s (864 k-points) on 4 vCPUs (AMD EPYC), summing to 56 s.", "r²SCAN relaxation (5 atoms, 288 k-points, 5 steps): 14 s on 4 vCPUs (AMD EPYC).", "r²SCAN relaxation (5 atoms, 864 k-points, 4 steps): 13 s on 16 vCPUs (AMD EPYC).", "r²SCAN single point with band energies (5 atoms, 400 k-points, bands at 153 k-points): 23 s on 4 vCPUs (AMD EPYC).", "r²SCAN single point with density of states (5 atoms, 147 k-points, 1,176-point k-mesh for the density of states): 19 s on 4 vCPUs (AMD EPYC).", "r²SCAN+SOC single point with density of states (5 atoms, 147 k-points, 1,176-point k-mesh for the density of states): 19 s on 16 vCPUs (AMD EPYC).", "Together these used 17 vCPU-minutes."]}}